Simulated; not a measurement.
{"formula": "Cs2Cu2AuI6", "space_group": "C2/m", "property": "Mössbauer parameters", "of": {"nucleus": "197Au"}, "method": {"name": "r²SCAN+rVV10", "program": "dft", "known_error": "Those of linear gold(I) were 11 to 38% too small, and those of square-planar gold(III) up to 1.9 mm/s off, most of all where the measured one is near zero. These runs use the DFT code's usual PAW data, as the ground state did."}, "notes": ["The hyperfine field rests on the calculated magnetic order, leaves out its orbital and dipolar parts, which can be as large, and isn't given as a value. It has hardly been tested at this nucleus, and may be several times off.", "Spin–orbit coupling is left out, which can move the gradients at and beside Au and I. In our tests it moved some heavy elements' by next to nothing, and Bi's in Bi₂Se₃ by over half.", "The gradients are those of the magnetic state, whose order, uneven filling of the orbitals or slight distortion can give a site a gradient or an asymmetry that the structure's symmetry forbids.", "The remaining notes are on the crystal's structure and ground state.", "r²SCAN binds monovalent Cu in halides too weakly against divalent Cu and the metal, by 0.3 to 0.5 eV for each Cu atom in our tests against measurement. So it makes the real CuCl, CuBr and CuI unstable, and halides with less Cu too stable.", "r²SCAN+rVV10 can choose the wrong magnetic order, or give one to a crystal that really has none."], "caution": "The crystal's structure or ground state is in some doubt; see the notes after the results.", "structure": {"cell": {"a": 15.382, "b": 7.865, "c": 6.825, "beta": 96.3}, "sites": [["Cs", "4i", 0.1924, 0, 0.7238], ["Cu", "4i", 0.4773, 0, 0.2918], ["Au", "2a", 0, 0, 0], ["I", "4i", 0.3139, 0, 0.2478], ["I", "8j", 0.0739, 0.2442, 0.259]], "relaxed_in": "r²SCAN+rVV10", "starting_structure": "a calculated one from the Alexandria database"}, "values": {"sites": {"Au": {"isomer_shift_mm_per_s": null, "quadrupole_splitting_mm_per_s": 3.45, "Vzz_1e21_V_per_m2": 32.5, "asymmetry": 0.0, "Vzz_axis": "at 88° to its shortest bond (to I)", "contact_hyperfine_field_T": null}}}, "ground_state": {"method": "r²SCAN+rVV10", "program": "dft", "energy_above_hull_meV_per_atom": 64, "magnetic_order": "antiferromagnetic"}, "notes_on_the_results": {"notes": ["The parameters are for atoms at rest. Velocities are for the γ ray of 77.3 keV. The splitting has the sign of eQVzz, for the ground level's tabulated quadrupole moment Q of +547 mb (Stone, IAEA, INDC(NDS)-0833, 2021).", "At Au the isomer shift comes out as −0.43 mm/s.", "At Au the calculation gives a contact hyperfine field of size 45.3 T.", "By Löwdin's projections in the DFT code, Au's d orbitals hold 9.68 electrons, and dxy + dx²−y² − (dxz + dyz)/2 − dz² is −0.14, with z along the axis of Vzz. These counts move charge from anions to cations, so they compare only between sites with like neighbours, and to about 0.03 electron. A positive imbalance makes Vzz more positive, but uneven p orbitals, which aren't counted, often outweigh it.", "The isomer shift is against a source in Pt, from the density at the nucleus by a straight line that is fitted to the measured shifts of 12 sites. It misses those by nearly a fifth of their range, so the shift isn't given as a value.", "The remaining notes are on the crystal's structure and ground state.", "The crystal's relaxation moved far from the starting structure.", "The ground state's band edges weren't searched for again with spin–orbit coupling, so its gap with that may be too wide.", "In r²SCAN+rVV10, a gap as narrow as this crystal's is often half the real one, or less."]}, "run_times": {"this_property": ["r²SCAN+rVV10 single point with electric field gradients (22 atoms, 128 k-points, spin-polarised): 7.2 min on 16 vCPUs (Intel Xeon).", "r²SCAN+rVV10 single point (22 atoms, 128 k-points, spin-polarised): 11 min on 16 vCPUs (Intel Xeon).", "Together these used 4.8 vCPU-hours."]}}